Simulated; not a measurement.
{"formula": "Ag2CrO4", "space_group": "Pnma", "property": "relaxed structure and ground state", "method": {"name": "r²SCAN+D4", "program": "dft", "in_general": "The crystal is relaxed with density functional theory in a plane-wave PAW code, using r²SCAN+D4, with spin. That is r²SCAN, a meta-GGA functional, with the D4 correction for dispersion forces. DFT starts from a learned potential's guess (PET-MAD or PET-OMat) where that lies near the starting structure, and from the starting structure too where the guess goes far. A few collinear magnetic orders are tried wherever a moment survives, and the relaxation keeps the starting symmetry unless such an order lowers it. All this is at 0 K, for perfectly ordered crystals, without zero-point energy, spin–orbit coupling or a Hubbard U. D4 adds an attraction between pairs of atoms, whose strength goes by their elements, their numbers of neighbours and their estimated charges, and a term for triples. For many elements the pairs' strength can change abruptly with the number of neighbours, which put steps of up to 40 meV per atom in the energies of their measured crystals as we scaled the cells. Such steps turned up with Be, Na, Mg, K, Ca, Cr, Mn, Fe, Co, Ni, Rb, Sr, Tc, Ru, Pd, In, Sn, Cs, Ba, Eu, Re, Os, Tl and Pb, though seldom with some of them. Smaller ones, of up to about 7 meV per atom, also turned up with some of the other elements, most often Mo and W."}, "notes": ["The dispersion term of r²SCAN+D4 can change abruptly with an atom's number of neighbours. As we scaled measured crystals' cells, this put steps of up to 41 meV per atom in the energies of some with Cr. We didn't check this crystal or its elements' references for such a step. One could make its cell and energy wrong."], "values": {"volume_Å3_per_atom": 13.46, "density_g_per_cm3": 5.84, "formation_energy_eV_per_atom": -1.201, "band_gap_eV": 1.45, "least_direct_gap_eV": 1.55, "magnetic_order": "none"}, "structure": {"cell": {"a": 9.979, "b": 6.923, "c": 5.458}, "sites": [["Ag", "4a", 0, 0, 0], ["Ag", "4c", 0.1332, 0.25, 0.5059], ["Cr", "4c", 0.3171, 0.25, 0.0182], ["O", "4c", 0.1522, 0.25, 0.0733], ["O", "4c", 0.3505, 0.25, 0.7226], ["O", "8d", 0.1158, 0.5563, 0.6461]], "relaxed_in": "r²SCAN+D4", "starting_structure": "a measured one from the Crystallography Open Database", "before_relaxation": {"space_group": "Pnma", "cell": {"a": 10.063, "b": 7.029, "c": 5.54}, "sites": [["Ag", "4a", 0, 0, 0], ["Ag", "4c", 0.134, 0.25, 0.4967], ["Cr", "4c", 0.3161, 0.25, 0.0161], ["O", "4c", 0.1506, 0.25, 0.0677], ["O", "4c", 0.3502, 0.25, 0.7211], ["O", "8d", 0.1155, 0.5647, 0.6417]]}}, "measured": ["Measured at an unlisted temperature: a = 10.063 Å, b = 7.029 Å and c = 5.540 Å (Hackert and Jacobson, Journal of Solid State Chemistry, 1971; COD 1509782). The relaxed volume is 3.8% smaller. In the measured cell, the relaxed fractional coordinates put every atom within 0.07 Å of its measured place."], "notes_on_the_results": {"notes": ["Relaxed Ag₂CrO₄: space group Pnma, 28 atoms in the primitive cell, 13.46 Å³ per atom, 5.84 g/cm³", "Neighbours: Ag1 has 6 O (2 at 2.28, 2 at 2.34 and 2 at 2.59 Å) [AgO₆ octahedron, uneven bonds, angles 87 to 93°]. Ag2 has 6 O (4 at 2.26 to 2.47 and 2 at 2.94 Å) [2 more O at 3.10 to 3.19 Å]. Cr has 4 O (3 at 1.65 and 1 at 1.67 Å) [CrO₄ tetrahedron]. O1 has 1 Cr at 1.67 Å and 3 Ag (2 at 2.34 and 1 at 2.37 Å). O2 has 1 Cr at 1.65 Å and 3 Ag (1 at 2.47 and 2 at 2.59 Å). O3 has 1 Cr at 1.65 Å and 3 Ag (1 at 2.26, 1 at 2.28 and 1 at 2.94 Å). The shortest Ag–Cr distance is 3.16 Å and Ag–Ag 3.46 Å.", "DFT ends in this structure both from the starting structure and from a learned potential's guess.", "Formation energy: −1.201 eV per atom, from fcc Ag (space group Fm-3m), antiferromagnetic bcc Cr (space group Im-3m) and O₂ molecules.", "Magnetism: no moments survive from a start with parallel spins.", "Band gap (r²SCAN+D4): 1.45 eV, indirect, from Γ to the zone-boundary point k = (0, 0.5, 0.5). The least direct gap is 1.55 eV, at a point near k = (0, 0, 0.28). Here k is in the reciprocal axes of the conventional cell."]}, "run_times": {"this_calculation": ["The learned potential PET-OMat, first guess at the structure, which DFT may not use (28 atoms): 11 s on 4 vCPUs (AMD EPYC).", "r²SCAN+D4 single point, 2 runs (28 atoms, 24 k-points, spin-polarised): 37 to 49 s each on 4 vCPUs.", "r²SCAN+D4 single point (28 atoms, 108 k-points): 11 s on 16 vCPUs (Intel Xeon).", "r²SCAN+D4 relaxation, 2 runs (28 atoms): 9 s (24 k-points, 7 steps) and 9 s (18 k-points, 5 steps) on 16 vCPUs.", "r²SCAN+D4 single point with band energies, 2 runs (28 atoms, 36 k-points): 6 s (bands at 15 k-points) and 12 s (bands at 55 k-points) on 16 vCPUs (Intel Xeon).", "Together these used 19 vCPU-minutes."]}}